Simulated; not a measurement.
{"formula": "Na2MnF4", "space_group": "Pbam", "property": "altermagnetism and spin splitting", "method": {"name": "r²SCAN+U (U = 1.7 eV on Mn)", "program": "dft", "known_error": "Its classing of a given order agreed with a second analysis for all 137 antiferromagnets in our tests, and r²SCAN overstated the largest splitting by 40% in the one metal that we set against photoemission (Yang et al., arXiv:2405.12575)."}, "notes": ["These values belong to the calculated collinear order, which may well not be the real one, and another order would have others.", "The splittings leave out spin–orbit coupling, and are between each band and the same band of the other spin at its k-point. A mean splitting is over a mesh of 1,009 k-points that is skewed to keep off the planes where symmetry allows no splitting. Bands are paired in order of energy, which understates a splitting where they cross.", "The remaining notes are on the crystal's structure and ground state.", "In our tests on five chlorides and bromides, the gap in r²SCAN with a U was up to 1.5 eV too narrow. We have tested no fluoride, whose gap may be several eV too narrow.", "r²SCAN+U can choose the wrong magnetic order, or give one to a crystal that really has none."], "caution": "Some of these results are doubtful; see the notes after them.", "structure": {"cell": {"a": 5.616, "b": 9.65, "c": 3.26}, "sites": [["Na", "4g", 0.0675, 0.3185, 0], ["Mn", "2b", 0, 0, 0.5], ["F", "4g", 0.2381, 0.0433, 0], ["F", "4h", 0.142, 0.801, 0.5]], "relaxed_in": "r²SCAN+U (U = 1.7 eV on Mn)", "starting_structure": "a calculated one, made by putting other elements into a structure from the Materials Project or the Crystallography Open Database and relaxing it with the learned potential PET-OMat"}, "values": {"is_altermagnet": true, "largest_spin_moment_within_a_sphere_μB": 4.23, "wave_type": "d", "mean_splitting_in_the_top_1_eV_of_filled_states_eV": 0.001, "mean_splitting_in_the_bottom_1_eV_of_empty_states_eV": 0.012, "largest_splitting_in_those_filled_states_eV": 0.005, "is_clearly_below_other_sorts_of_order": false, "best_other_order_less_best_altermagnet_meV_per_magnetic_atom": 0.1}, "ground_state": {"method": "r²SCAN+U", "program": "dft", "energy_above_hull_meV_per_atom": 0, "magnetic_order": "antiferromagnetic", "kind_of_order_is_decided_in_this_method": false}, "notes_on_the_results": {"notes": ["In the calculated order, spins are parallel out to 3.26 Å, and opposed in all of the Mn–Mn pairs at 5.58 Å and in none at 5.62 Å. The real crystal's pattern can be another.", "It is an altermagnet, of d-wave type. No translation or inversion takes one spin's atoms to the other's, but a twofold screw rotation does. So the two spins' bands are split, with a sign that changes across two surfaces through Γ. Of the orders that were searched, the best that isn't an altermagnet lies within 0.5 meV per Mn of it, which is too close to rank. That compares the best order of each sort on the structure and k-points of the search's rougher runs, and so leaves out what each gains by relaxing. An order that alternates from cell to cell is no altermagnet. For each of the 7 distinct ways to double the cell, the one that is most like this order was also run, with no atom moved from this order's own relaxed structure. The lowest of those, which alternates across the (100) planes, lies within 0.5 meV per Mn of it, which is too close to rank. The energy that is given for the best other order counts the lowest of the doubled cells too.", "The remaining notes are on the crystal's structure and ground state.", "The magnetic order is undecided, since the lowest states are too close to rank with confidence.", "The gap depends on the order: in r²SCAN+U and on the same k-points, another state, with a net moment of 5.0 μB per formula unit, has a gap that is 0.27 eV narrower."]}, "run_times": {"this_property": ["r²SCAN+U single point with band energies (14 atoms, 210 k-points, bands at 504 k-points, spin-polarised): 26 s on 16 vCPUs (AMD EPYC).", "r²SCAN+U single point, 8 runs (spin-polarised): from 9 s to 17 s (both of those: 28 atoms, 64 k-points) on 16 vCPUs (Intel Xeon), summing to 1.7 min.", "Together these used 34 vCPU-minutes."]}}